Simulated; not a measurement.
{"formula": "YMgCuP2", "space_group": "P3m1", "property": "second-order optical susceptibility", "method": {"name": "r²SCAN perturbation theory to third order, for the electrons at low frequency with the ions held", "program": "The DFT code, with our own scripts for the figures over directions", "known_error": "In our tests on CdTe, ZnGeP₂, GaAs and ZnO, whose gaps in r²SCAN are under 1.5 eV, the largest entries were 1.2, 1.2, 1.35 and 3.2 times those measured with infrared light (ZnO's by Zu et al., arXiv:2304.14532), and a smaller entry was far rougher."}, "notes": ["The response has local fields but no excitons, and keeps r²SCAN's own gap, which is about 0.4 eV on its k-mesh, though a mesh can miss the band edges.", "d is half of χ⁽²⁾, in Voigt's notation with x along a and z along c. Symmetry, and Kleinman's at low frequency, gives the entries that aren't listed, and all change sign in the inverted crystal.", "A powder's d is Kurtz and Perry's root mean square over orientations, which ignores phase matching. The largest d is a size, without its sign.", "Copper's filled 3d levels lie too high in r²SCAN, which often makes the gap far too narrow, so the electrons' response may be several times too large."], "caution": "The crystal's structure or ground state is in some doubt; see the notes after the results.", "values": {"powder_d_pm_per_V": 25.9, "largest_d_with_pump_and_harmonic_polarised_alike_pm_per_V": 33.8, "light_polarised_for_that_d": "at θ = 55° from z and φ = 30° from x", "d_pm_per_V": {"d33": -29.1, "d22": 20.7, "d31": -14.6}, "refractive_indices_for_light_polarised": {"across c": 3.473, "along c": 3.489}, "miller_ratio_pm_per_V": 0.019}, "structure": {"cell": {"a": 4.022, "c": 6.752}, "sites": [["Y", "1a", 0, 0, 0], ["Mg", "1b", "1/3", "2/3", 0.3996], ["Cu", "1c", "2/3", "1/3", 0.6759], ["P", "1b", "1/3", "2/3", 0.767], ["P", "1c", "2/3", "1/3", 0.2575]], "relaxed_in": "r²SCAN", "starting_structure": "a calculated one, made by putting other elements into a structure from the Materials Project or the Crystallography Open Database and relaxing it with the learned potential PET-OMat"}, "ground_state": {"method": "r²SCAN", "program": "dft", "energy_above_hull_meV_per_atom": 0, "magnetic_order": "none"}, "notes_on_the_results": {"notes": ["Miller's ratio is the powder's d over the cube of the mean linear susceptibility. The run bounds its own numerical error at 0.29 pm/V in an entry of d.", "The remaining notes are on the crystal's structure and ground state.", "In r²SCAN, a gap as narrow as this crystal's is often half the real one, or less."]}, "run_times": {"this_property": ["r²SCAN DFPT Raman tensors and χ⁽²⁾ with their ground state (5 atoms, 144 k-points, 1,352-point k-mesh for the density and further k-points of its own for the field's response): 81 s on 16 vCPUs (AMD EPYC)."]}}